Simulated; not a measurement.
{"fragment": "Ru(chd)", "formula": "RuC6H8", "abbreviations": {"chd": "1,3-cyclohexadiene, C6H8"}, "face": "Ru(10-15)", "about": "Part of a network of reactions for the thermal atomic layer deposition of Ru on itself. The slab was cut from the crystal at rev-vdW-DF2's lattice (a = 2.711, c = 4.276 Å), and is 7.2 Å thick, with its lowest 50% of atoms held. It has narrow (0001) terraces, between steps of both close-packed sorts. In rev-vdW-DF2's tests of this slab with Cl, CO and an adatom, a finer k-mesh than the energies' moved an energy of adsorption by up to 0.01 eV (0.6%), a wider cell (where the site was the same) by 0.01 eV (0.6%), and more held layers by 0.13 eV (7.0%), where the percentages are of those energies' mean size.", "method": "Plane-wave PAW DFT. rev-vdW-DF2 made the structures and vibrations, from starts that learned potentials proposed, and r²SCAN+rVV10, optB88-vdW and RPBE are single points on those structures. optB88-vdW is close kin to rev-vdW-DF2, so their agreement shows little, and RPBE has no dispersion, so it binds large fragments too weakly. A star marks what is adsorbed. Each fragment is alone in its cell on a clean face, where a film that grows is crowded and rough. Energies are electronic, with no zero-point energy unless they say so. The slab is Ru80, with its lowest 40 atoms held, in a cell of 1.35 nm² by 25 Å, with a dipole correction. Its k-mesh is 2×2 shifted for structures and 3×3 for energies, which are extrapolated from a Gaussian smearing of 0.2 eV. Each energy had a search for lower electronic states. rev-vdW-DF2's also tested for a magnet, and the other methods have spin only where it found one. Free molecules and solids were relaxed in rev-vdW-DF2 too, in cells and meshes of their own, and each method has one cutoff for them and the slab. Atoms count as bonded within 1.22 times the sum of their covalent radii plus 0.1 Å, and hollows of different stacking aren't told apart. Wavenumbers are with the slab held still, so by the reduced mass the stretch of a bond to one of its atoms is too low, by up to about half where that atom is much the lighter.", "search": "The learned potential PET-MAD relaxed 112 starts, which were made by docking it at random sites. It then tried 96 changes to the lowest. Another learned potential relaxed 144 more starts. DFT relaxed 6 of the proposed structures.", "known_errors": ["Against 9 binding energies of H, O and small molecules on Ru, Rh and Ir, derived from measurements, the mean absolute error was 0.33 eV (29% of the mean size) in rev-vdW-DF2, 0.49 (43%) in r²SCAN+rVV10, 0.33 (29%) in optB88-vdW and 0.29 (25%) in RPBE. In rev-vdW-DF2, all of them were too strong. RPBE's error is mostly that of NH₃ and two alkanes, which it binds too weakly or not at all. In rev-vdW-DF2, 7 differences between them of over 0.2 eV (0.61 on average) were 25% off, and 100% had the right sign. So rev-vdW-DF2 missed our pass mark (0.2 eV and 25%, with differences under 50% off and 85% right in sign). Trends between faces are barely tested. No measured case had a halogen, a precursor or a large ligand, or was on Mo or a compound.", "In all 26 whole reactions that were checked against tabulated enthalpies (of metal halides, carbonyls and RuO₄), all four methods put the way from the gaseous precursor to the film too far uphill, by a mean 1.6 to 1.9 eV a molecule (47% to 57% of the mean size). Their spread doesn't show this error, and how it's shared among the steps is unknown.", "A random 75 early fragments were searched again, about three times as hard and from another seed. In rev-vdW-DF2 that found a state over 0.1 eV lower (3% of a mean formation energy) in 6 of them, by at most 0.8 eV. The larger ones among them had had about 50 to 65 starts on PET-MAD, where later ones have 112."], "first_starts_that_became_something_else_on_PET-MAD": {"RuH(cyclo[CCHCH2CH2CHCH])*": 1}, "formation_energy_eV": {"reaction": "Ru(solid) + 6 CH4(g) → Ru(chd)* + 8 H2(g)", "rev-vdW-DF2": 3.9, "r²SCAN+rVV10": 4.31, "optB88-vdW": 3.97, "RPBE": 6.06, "range": "2.16 eV, 47% of their mean size (0.41 eV without RPBE)", "signs": "agree"}, "in_rev-vdW-DF2": {"bonded": "Ru to 5 Ru; C to 1 Ru; C to 2 Ru", "bonds_to_the_slab_Å": {"Ru1–Ru(s)": [2.51, 2.55, 2.57, 2.67, 2.72], "C4–Ru(s)": [2.14], "C6–Ru(s)": [2.31, 2.33]}, "own_bonds_Å": {"C2–C4": 1.43, "C4–C6": 1.45, "C6–C8": 1.52, "Ru1–C11": 2.44, "C8–C11": 1.54, "Ru1–H12": 1.96, "C11–H12": 1.17, "Ru1–C14": 2.1, "C2–C14": 1.44, "C11–C14": 1.5}, "bader_charge_e": -0.18, "bader_charges_e": {"Ru1": 0.15, "C2": -0.1, "C4": -0.11, "C6": -0.2, "C8": 0.06, "C11": -0.02, "C14": -0.15}, "work_function_eV": {"clean": 4.87, "with_it": 4.15}, "d_band_centre_of_the_bonded_atoms_when_clean_eV": -1.43, "largest_move_of_a_slab_atom_Å": 0.09, "wavenumbers_cm-1": "72 95 106 136 174 178 196 260 279 327 467 505 520 566 693 751 772 805 851 870 884 915 972 1010 1050 1064 1115 1163 1196 1223 1271 1301 1342 1380 1402 1422 1474 2231 2644 2891 2959 2981 3014 3032 3066", "poses_and_their_eV_above_it_on_the_structures_mesh": [["Ru to 5 Ru; C to 1 Ru; C to 2 Ru", 0.0], ["Ru to 5 Ru; C to 1 Ru (×4)", 0.19], ["Ru to 5 Ru; C to 1 Ru", 0.44], ["Ru to 5 Ru; C to 1 Ru; C to 2 Ru", 0.57], ["Ru to 5 Ru", 0.58]], "structure_Å": "Ru1 0.00 0.00 0.58; C2 2.09 0.54 2.24; H3 2.80 -0.27 2.44; C4 2.63 1.84 1.98; H5 3.71 2.01 2.09; C6 1.72 2.95 1.79; H7 2.23 3.95 1.95; C8 0.37 2.88 2.51; H9 0.53 3.18 3.56; H10 -0.34 3.60 2.07; C11 -0.25 1.48 2.51; H12 -0.92 1.43 1.56; H13 -1.02 1.38 3.30; C14 0.70 0.32 2.54; H15 0.46 -0.55 3.16; Ru(s) -0.15 1.43 -1.52; Ru(s) 0.16 -1.38 -1.50; Ru(s) -2.23 -0.22 -0.67; Ru(s) 2.07 1.64 -0.08; Ru(s) 2.34 -1.08 -0.11; Ru(s) 1.85 4.31 -0.10"}, "run_times": ["a search for a fragment's poses with the learned potential PET-MAD (95 atoms): 909 s on 16 vCPUs (AMD EPYC).", "relaxations with a learned potential, and not DFT (95 atoms): 40 s on one shared H100.", "rev-vdW-DF2 relaxation of a slab, 7 runs (80 to 95 atoms): 45 to 1,199 s each on 16 vCPUs (AMD EPYC, Intel Xeon).", "rev-vdW-DF2 single point on a slab, with a search for lower electronic states, 3 runs (80 to 95 atoms): 31 to 448 s each on 16 vCPUs (AMD EPYC).", "r²SCAN+rVV10 single point on a slab, with a search for lower electronic states, 2 runs (80 to 95 atoms): 170 to 844 s each on 16 vCPUs (AMD EPYC, Intel Xeon).", "optB88-vdW single point on a slab, with a search for lower electronic states, 2 runs (80 to 95 atoms): 45 to 92 s each on 16 vCPUs (AMD EPYC).", "RPBE single point on a slab, with a search for lower electronic states, 2 runs (80 to 95 atoms): 39 to 64 s each on 16 vCPUs (AMD EPYC).", "rev-vdW-DF2 force constants of an adsorbate by finite differences in the DFT code, 3 runs (95 atoms): 956 to 1,390 s each on 16 vCPUs (AMD EPYC)."]}